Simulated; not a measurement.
{"formula": "Na2PdCl6", "space_group": "P2_1/c", "property": "effective masses", "method": {"name": "r²SCAN without spin–orbit coupling or phonons, as the bare bands' conductivity masses, averaged over each edge's carriers at 300 K", "program": "The DFT code and BoltzTraP2 26.3.1"}, "notes": ["A carrier's mass is the harmonic mean over directions.", "The distance to the next band is the least at one k-point, among the states within 0.1 eV of the edge.", "Coordinates of k are in the reciprocal axes of the conventional cell.", "The remaining notes are on the crystal's structure and ground state.", "In our tests on compounds of Rh, Ir, Pd, Pt or Au with oxygen or a halogen, the gap in r²SCAN was typically 30 to 50% narrower than HSE06's, which may itself be too wide."], "caution": "Some of these results are doubtful; see the notes after them.", "values": {"electron_mass_mₑ": 2.7, "electron_masses_by_direction_mₑ": {"along b": 2.0, "at 6° from [10−1]": 3.1, "at 25° from the normal to the bc plane": 3.3}, "electron_density_of_states_mass_mₑ": 4.3, "effective_density_of_conduction_states_at_300_K_per_cm3": 2.2e+20, "conduction_bottom_at": "zone-boundary point k = (0.5, 0.5, −0.5)", "distance_to_the_next_conduction_band_eV": 0.0, "hole_mass_mₑ": 7.9, "hole_masses_by_direction_mₑ": {"at 5° from the normal to the ab plane": 4.6, "along b": 9.4, "at 5° from a": 18}, "hole_density_of_states_mass_mₑ": 8.5, "effective_density_of_valence_states_at_300_K_per_cm3": 6.2e+20, "valence_top_at": "zone-boundary point k = (0.5, 0, 0)", "distance_to_the_next_valence_band_eV": 0.0}, "structure": {"cell": {"a": 6.515, "b": 6.824, "c": 11.304, "beta": 124.05}, "sites": [["Na", "4e", 0.2872, 0.0885, 0.7593], ["Pd", "2a", 0, 0, 0], ["Cl", "4e", 0.13, 0.0202, 0.2383], ["Cl", "4e", 0.2277, 0.7119, 0.0497], ["Cl", "4e", 0.343, 0.1854, 0.0533]], "relaxed_in": "r²SCAN", "starting_structure": "a calculated one from the Alexandria database"}, "ground_state": {"method": "r²SCAN", "program": "dft", "energy_above_hull_meV_per_atom": 0, "magnetic_order": "none"}, "notes_on_the_results": {"notes": ["Two bands meet at the conduction bottom, to within 5 meV."], "on_the_method": {"known_error": "We have no test on bands as narrow as its holes', whose masses depend strongly on the functional, and whose real carriers often hop as small polarons."}}, "run_times": {"this_property": ["r²SCAN single point with band energies, 5 runs (18 atoms, 24 k-points): from 12 s (bands at 44 k-points) to 37 s (bands at 320 k-points) on 16 vCPUs (Intel Xeon), summing to 2.0 min.", "BoltzTraP2, band interpolation and Boltzmann transport (18 atoms, 16 bands, 505 irreducible k-points): 8 s on 4 vCPUs (AMD EPYC).", "Together these used 33 vCPU-minutes."]}}